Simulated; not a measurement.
{"material": "amorphous Ge₃₇Te₃₆Se₂₇", "family": "selector and phase-change alloys", "design": {"base": "Se", "second": "Te", "second_percent": 36, "third": "Ge", "third_percent": 37, "fourth": null, "fourth_percent": 0}, "nominal_atomic_percent": {"Ge": 37.0, "Se": 27.0, "Te": 36.0}, "method": "A learned potential (a NEP) cooled 6 melts of about 100 atoms (starting temperature 1200 K) at 0.7 K/ps, under 0.3 GPa, and another, PET-MAD, annealed them. r²SCAN+rVV10 then relaxed each glass's atoms and volume at 0 K. The melts were cooled under a load, which was chosen to bring six trial glasses near their measured densities. So fast a quench leaves more disorder than a real glass has, and the composition may really crystallise or unmix. VASP then calculated the cells in r²SCAN+rVV10 at one k-point, without spin. A cell counts as relaxed if no force is over 0.15 eV/Å. A learned potential proposes how the ions follow a strain or a field, and directions in which it slides are pinned. That can leave one cell's modulus a fifth too high. The moduli are Voigt's averages, an upper bound. Neighbours are counted within 0.4 Å of the sum of their covalent radii but not across four-membered rings, and their means are over the atoms. The mean bond length averages each kind of bond's median. The formation energy is from the elements' crystals and molecules, whose runs had their own cutoff and k-meshes, with no correction. The electrons' responses are plain r²SCAN's. The spectrum is of independent electrons on a finer mesh, with the empty bands raised by HSE06's shift. Tauc's line is fitted where α is 100,000 to 400,000 per cm. The index is at 1550 nm, from that spectrum alone. The index leaves out the defects' absorption, below the Tauc gap or under 0.25 eV in r²SCAN. A nearly gapless cell's index can be a fifth from the others'.", "check_against_measurements": {"summary": "Against measurements on chalcogenide films and glasses, this method's mean error, and its root-mean-square error in a change, were: density 3% low and 4% (32 cases, and 1 with no value); Young's modulus 14% low and 20% (32 cases); index 7% high and 11% (18 cases); dielectric constant κ 4% high and 24% (8 cases, and 2 with no value); Tauc gap 22% low and 29% (27 cases). Over amorphous materials of all sorts, they were 1% high and 2% for 50 bond lengths, and 1% high and 13% for 53 coordination numbers. Between like materials the Tauc gap did no better than predicting no change. There were too few cases to judge dielectric constant κ. No formation energy or thermal conductivity was compared.", "properties": {"density": {"bar": "met", "least_change_taken_as_resolved": "10%"}, "Young's modulus": {"bar": "missed, with an error in a change of 20%, against a bar of 13% and 44% for predicting no change", "least_change_taken_as_resolved": "22%"}, "refractive index": {"bar": "missed, with an error in a change of 11%, against a bar of 3.5% and 22% for predicting no change", "least_change_taken_as_resolved": "13%"}, "mean bond length": {"bar": "missed, with an error in a change of 2.7% among films, against a bar of 2% and 22% for predicting no change", "least_change_taken_as_resolved": "4%"}, "mean coordination number": {"bar": "missed, with an error in a change of 13% (15% among films), against a bar of 10% and 69% for predicting no change", "least_change_taken_as_resolved": "17%"}}, "failed": {"Tauc gap, between like materials": "an error in a change of 29%, against a bar of 9% and 24% for predicting no change"}}, "remarks": ["Tauc's line is fitted to the cells' mean r²SCAN spectrum of independent electrons, raised by that much, where α is 100,000 to 400,000 cm⁻¹."], "density_g_per_cm3": {"mean": 4.978, "standard_error": 0.023, "cells": 6}, "youngs_modulus_gpa": {"mean": 21.712, "standard_error": 0.69, "cells": 6}, "refractive_index": {"mean": 3.713, "standard_error": 0.138, "cells": 4}, "static_dielectric_constant": {"mean": 20.449, "standard_error": 2.472, "cells": 4}, "tauc_gap_ev": {"mean": 0.637, "standard_error": 0.106, "cells": 4}, "mean_coordination": {"mean": 2.76, "standard_error": 0.021, "cells": 6}, "mean_bond_length_angstrom": {"mean": 2.552, "standard_error": 0.006, "cells": 6}, "formation_energy_ev_per_atom": {"mean": -0.048, "standard_error": 0.003, "cells": 6}, "reuss_lower_bound_on_youngs_modulus_gpa": 19.766, "neighbours": {"Ge": {"Ge": {"number": 0.315, "median_distance_angstrom": 2.519}, "Se": {"number": 1.532, "median_distance_angstrom": 2.403}, "Te": {"number": 1.824, "median_distance_angstrom": 2.649}}, "Se": {"Ge": {"number": 2.099, "median_distance_angstrom": 2.403}, "Te": {"number": 0.049, "median_distance_angstrom": 2.753}}, "Te": {"Ge": {"number": 1.875, "median_distance_angstrom": 2.649}, "Se": {"number": 0.037, "median_distance_angstrom": 2.753}, "Te": {"number": 0.37, "median_distance_angstrom": 2.832}}}, "spectrum": {"note": "Near and below the gap it includes the defect states that so fast a quench leaves.", "photon_energy_ev": [0.1, 0.6, 1.1, 1.6, 2.1, 2.6, 3.1, 3.6], "epsilon_2": [0.0, 0.088, 3.223, 7.131, 9.08, 10.032, 10.599, 10.57]}, "notes_on_the_results": {"remarks": ["HSE06's highest filled and lowest empty levels at Γ, which may be a defect's, lie 0.93, 0.94, 1.05, 0.97 eV apart in the cells. It puts the six levels on each side of the gap 0.37 eV further apart, on average, than r²SCAN does.", "The cells' own indices are 3.575, 4.096, 3.651, 3.506, and those cells' mean density is 4.977 g/cm³.", "These cells' mean spectrum absorbs at the index's wavelength (α is about 4,000 cm⁻¹), so that figure is the real part."]}, "run_times": ["melt and quench on a learned NEP in LAMMPS, and an anneal on PET-MAD-S 1.6, 6 runs (100 atoms): 1,019 to 1,429 s each on 4 vCPUs (AMD EPYC).", "r²SCAN+rVV10 relaxation in VASP, 6 runs (100 atoms): 693 to 1,814 s each on 16 vCPUs (AMD EPYC, Intel Xeon).", "r²SCAN response to a field in VASP, 4 runs (100 atoms): 1,320 to 3,000 s each on 16 vCPUs (AMD EPYC, Intel Xeon).", "r²SCAN+rVV10 force constants in VASP, 4 runs (100 atoms): 506 to 718 s each on 16 vCPUs (AMD EPYC, Intel Xeon).", "r²SCAN+rVV10 elastic constants in VASP, 6 runs (100 atoms): 818 to 1,379 s each on 16 vCPUs (AMD EPYC, Intel Xeon).", "HSE06 levels in VASP, 4 runs (100 atoms): 234 to 315 s each on 16 vCPUs (AMD EPYC, Intel Xeon).", "r²SCAN optical spectrum in VASP, 4 runs (100 atoms): 400 to 673 s each on 16 vCPUs (AMD EPYC, Intel Xeon)."]}